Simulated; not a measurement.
{"series": "Permittivity and gap: perovskite ATiO₃ with 1 La for A and 1 Na for A in 8 formula units, in the lowest arrangement found, stress-free", "what_changes": "A", "about": "These values are gathered from the members' own records, and the series may have further members that aren't given here. A pair of members is compared in the methods that have both. The methods disagree on it if two put it in opposite orders, each by more than any stated margin, and it's otherwise too close to tell if one is within that margin. Signs are counted likewise. A percentage is null where the mean size is within the margin. Agreement between methods doesn't show that they're right.", "quantities": [{"quantity": "1000 over the mean static permittivity", "methods_and_checks": [{"for": ["Ba"], "about": "DFT in VASP at 0 K, in small ordered cells, from structures that the learned potential PET-MAD proposed. Each functional has its own relaxations. A ferroelectric cell's permittivity is that of one frozen domain. So a dopant or strain that makes it more polar can lower it here, and yet raise it at room temperature, by bringing the Curie point nearer. No such permittivity has a check against measurements. Of the checks against measurements that bear on such cells, r²SCAN+rVV10 passed 2 and missed 3, as the members' records say. It missed the check of changes with doping and alloying. A doped cell is one arrangement in one shape of cell, either of which can decide the sign of a change."}, {"for": ["Ca"], "about": "DFT in VASP at 0 K, in small ordered cells, from structures that the learned potential PET-MAD proposed. Each functional has its own relaxations. A ferroelectric cell's permittivity is that of one frozen domain. So a dopant or strain that makes it more polar can lower it here, and yet raise it at room temperature, by bringing the Curie point nearer. No such permittivity has a check against measurements. Of the checks against measurements that bear on such cells, r²SCAN+rVV10 passed 2 and missed 3, as the members' records say. It missed the check of changes with doping and alloying. A doped cell is one arrangement in one shape of cell, either of which can decide the sign of a change. Undoped CaTiO₃'s permittivity in r²SCAN+rVV10 is about 290 to 590 along its axes, against a measured 170 at room temperature (quoted by Železný and others)."}, {"for": ["Sr"], "about": "DFT in VASP at 0 K, in small ordered cells, from structures that the learned potential PET-MAD proposed. Each functional has its own relaxations. A ferroelectric cell's permittivity is that of one frozen domain. So a dopant or strain that makes it more polar can lower it here, and yet raise it at room temperature, by bringing the Curie point nearer. No such permittivity has a check against measurements. Of the checks against measurements that bear on such cells, r²SCAN+rVV10 passed 2 and missed 3, as the members' records say. It missed the check of changes with doping and alloying. A doped cell is one arrangement in one shape of cell, either of which can decide the sign of a change. Undoped SrTiO₃ is slightly ferroelectric here in r²SCAN+rVV10 and PBEsol, but not in the LDA, so a change that undoes this can raise its permittivity. The real crystal isn't polar even when cold, because of its ions' quantum motion, which is left out here."}], "members": [{"member": "Ba", "note": "By formal charges, its ions' shifts give a polarisation in µC/cm² of 21.6 in r²SCAN+rVV10, 21.5 in PBEsol and 15.9 in the LDA. Its own record lists a doubt.", "r²SCAN+rVV10": 10.7, "PBEsol": 10.1, "LDA": 5.3}, {"member": "Ca", "note": "By formal charges, its ions' shifts give a polarisation in µC/cm² of 11.9 in r²SCAN+rVV10, 13.7 in PBEsol and 8.6 in the LDA. Its own record lists a doubt.", "r²SCAN+rVV10": 5.5, "PBEsol": 5.0, "LDA": 7.1}, {"member": "Sr", "note": "By formal charges, its ions' shifts give a polarisation in µC/cm² of 6.1 in r²SCAN+rVV10, 9.8 in PBEsol and 0 in the LDA. Its own record lists a doubt.", "r²SCAN+rVV10": 1.4, "PBEsol": 1.8, "LDA": 2.2}], "agreement": {"margin": 0.3, "all methods": {"on_each_member's_sign": {"agree": 3, "disagree": 0}, "on_each_pair's_order": {"agree": 2, "disagree": 1}}, "PBEsol against r²SCAN+rVV10": {"on_each_member's_sign": {"agree": 3, "disagree": 0}, "on_each_pair's_order": {"agree": 3, "disagree": 0}, "mean_difference": -0.233, "mean_absolute_difference_as_percent_of_the_mean_size": 8.5, "mean_absolute_difference_in_changes_between_members_as_percent_of_their_mean_size": 10.8}, "LDA against r²SCAN+rVV10": {"on_each_member's_sign": {"agree": 3, "disagree": 0}, "on_each_pair's_order": {"agree": 2, "disagree": 1}, "mean_difference": -1.0, "mean_absolute_difference_as_percent_of_the_mean_size": 44.3, "mean_absolute_difference_in_changes_between_members_as_percent_of_their_mean_size": 75.3}}}, {"quantity": "the permittivity between fields of ±1 MV/cm along the most polarisable axis", "methods_and_checks": ["DFT in VASP at 0 K, in small ordered cells, from structures that the learned potential PET-MAD proposed. Each functional has its own relaxations. Of the checks against measurements that bear on such cells, r²SCAN+rVV10 passed none and missed 1, as the members' records say. A doped cell is one arrangement in one shape of cell, either of which can decide the sign of a change."], "members": [{"member": "Ba", "note": "The field switches it in every functional. Its own record lists a doubt.", "r²SCAN+rVV10": 255.0, "PBEsol": 268.0, "LDA": 237.0}, {"member": "Ca", "note": "Its own record lists a doubt.", "r²SCAN+rVV10": 160.0, "PBEsol": 168.0, "LDA": 133.0}, {"member": "Sr", "note": "Its own record lists a doubt.", "r²SCAN+rVV10": 218.0, "PBEsol": 255.0, "LDA": 170.0}], "agreement": {"margin": 7.1, "all methods": {"on_each_member's_sign": {"agree": 3, "disagree": 0}, "on_each_pair's_order": {"agree": 3, "disagree": 0}}, "PBEsol against r²SCAN+rVV10": {"on_each_member's_sign": {"agree": 3, "disagree": 0}, "on_each_pair's_order": {"agree": 3, "disagree": 0}, "mean_difference": 19.3, "mean_absolute_difference_as_percent_of_the_mean_size": 9.2, "mean_absolute_difference_in_changes_between_members_as_percent_of_their_mean_size": 30.5}, "LDA against r²SCAN+rVV10": {"on_each_member's_sign": {"agree": 3, "disagree": 0}, "on_each_pair's_order": {"agree": 3, "disagree": 0}, "mean_difference": -31.0, "mean_absolute_difference_as_percent_of_the_mean_size": 14.7, "mean_absolute_difference_in_changes_between_members_as_percent_of_their_mean_size": 31.6}}}, {"quantity": "the gap, in eV", "methods_and_checks": ["DFT in VASP at 0 K, in small ordered cells, from structures that the learned potential PET-MAD proposed. Each functional has its own relaxations, but for the hybrids and any G₀W₀, which are on the r²SCAN+rVV10 structures. Of the checks against measurements that bear on such cells, HSE06 passed 1 and missed none, as the members' records say. A doped cell is one arrangement in one shape of cell, either of which can decide the sign of a change."], "members": [{"member": "Ba", "note": "Its own record lists a doubt.", "r²SCAN+rVV10": 2.59, "PBEsol": 2.2, "LDA": 2.04, "HSE06": 3.72, "dielectric-dependent hybrid": 3.68}, {"member": "Ca", "note": "Its own record lists a doubt.", "r²SCAN+rVV10": 2.82, "PBEsol": 2.43, "LDA": 2.39, "HSE06": 3.97, "dielectric-dependent hybrid": 3.9}, {"member": "Sr", "note": "Its own record lists a doubt.", "r²SCAN+rVV10": 2.45, "PBEsol": 2.09, "LDA": 2.07, "HSE06": 3.57, "dielectric-dependent hybrid": 3.48}], "agreement": {"margin": 0.02, "all methods": {"on_each_member's_sign": {"agree": 3, "disagree": 0}, "on_each_pair's_order": {"agree": 2, "disagree": 1}}, "PBEsol against r²SCAN+rVV10": {"on_each_member's_sign": {"agree": 3, "disagree": 0}, "on_each_pair's_order": {"agree": 3, "disagree": 0}, "mean_difference": -0.38, "mean_absolute_difference_as_percent_of_the_mean_size": 14.5, "mean_absolute_difference_in_changes_between_members_as_percent_of_their_mean_size": 8.1}, "LDA against r²SCAN+rVV10": {"on_each_member's_sign": {"agree": 3, "disagree": 0}, "on_each_pair's_order": {"agree": 2, "disagree": 1}, "mean_difference": -0.453, "mean_absolute_difference_as_percent_of_the_mean_size": 17.3, "mean_absolute_difference_in_changes_between_members_as_percent_of_their_mean_size": 45.9}, "HSE06 against r²SCAN+rVV10": {"on_each_member's_sign": {"agree": 3, "disagree": 0}, "on_each_pair's_order": {"agree": 3, "disagree": 0}, "mean_difference": 1.13, "mean_absolute_difference_as_percent_of_the_mean_size": 43.3, "mean_absolute_difference_in_changes_between_members_as_percent_of_their_mean_size": 8.1}, "dielectric-dependent hybrid against r²SCAN+rVV10": {"on_each_member's_sign": {"agree": 3, "disagree": 0}, "on_each_pair's_order": {"agree": 3, "disagree": 0}, "mean_difference": 1.07, "mean_absolute_difference_as_percent_of_the_mean_size": 40.7, "mean_absolute_difference_in_changes_between_members_as_percent_of_their_mean_size": 16.2}}}]}